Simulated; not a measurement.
{"formula": "SnF2", "space_group": "Cc", "property": "effective masses", "method": {"name": "r²SCAN+rVV10 without spin–orbit coupling or phonons, as the bare bands' conductivity masses, averaged over each edge's carriers at 300 K", "program": "The DFT code and BoltzTraP2 26.3.1", "known_error": "In our tests against HSE06 with spin–orbit coupling, r²SCAN's mean masses were 8% off for the electrons of 12 semiconductors and 13% off for the holes of nine, which were mostly too light."}, "notes": ["A carrier's mass is the harmonic mean over directions.", "The distance to the next band is the least at one k-point, among the states within 0.1 eV of the edge.", "Spin–orbit coupling on its heavy atoms can change the masses markedly.", "Coordinates of k are in the reciprocal axes of the conventional cell.", "The remaining notes are on the crystal's structure and ground state.", "The gap of a halide in r²SCAN+rVV10 is typically 25 to 35% too narrow, by our tests."], "caution": "The crystal's structure or ground state is in some doubt; see the notes after the results.", "structure": {"cell": {"a": 14.056, "b": 5.24, "c": 5.907, "beta": 109.58}, "sites": [["Sn", "4a", 0, 0.2362, 0], ["Sn", "4a", 0.2355, 0.2689, 0.6935], ["F", "4a", 0.0936, 0.0881, 0.5], ["F", "4a", 0.128, 0.3948, 0.8953], ["F", "4a", 0.2576, 0.0974, 0.3615], ["F", "4a", 0.433, 0.3916, 0.1461]], "relaxed_in": "r²SCAN+rVV10", "starting_structure": "a calculated one from the Alexandria database"}, "values": {"electron_mass_mₑ": 0.74, "electron_masses_by_direction_mₑ": {"at 7° from a": 0.45, "along b": 1.1, "at 7° from the normal to the ab plane": 1.1}, "electron_density_of_states_mass_mₑ": 0.81, "effective_density_of_conduction_states_at_300_K_per_cm3": 1.8e+19, "conduction_bottom_at": "Γ", "distance_to_the_next_conduction_band_eV": 0.69, "hole_mass_mₑ": 1.3, "hole_masses_by_direction_mₑ": {"at 10° from c": 0.52, "at 10° from the normal to the bc plane": 4.2, "along b": 5.9}, "hole_density_of_states_mass_mₑ": 2.4, "effective_density_of_valence_states_at_300_K_per_cm3": 9.4e+19, "valence_top_at": "zone-boundary point k = (1, 0, 0)", "distance_to_the_next_valence_band_eV": 0.42}, "ground_state": {"method": "r²SCAN+rVV10", "program": "dft", "energy_above_hull_meV_per_atom": 38, "magnetic_order": "none"}, "notes_on_the_results": {"notes": ["The remaining notes are on the crystal's structure and ground state.", "The crystal's relaxation moved far from the starting structure.", "The crystal lies 38 meV per atom above another structure of this formula, one from our own calculations in space group Pbcn.", "Another structure of this formula, a measured one (COD 1523455) in space group C2/c, lies 33 meV per atom below the crystal."]}, "run_times": {"this_property": ["r²SCAN+rVV10 single point with band energies, 5 runs (12 atoms, 48 k-points): from 10 s (bands at 86 k-points) to 24 s (bands at 298 k-points) on 16 vCPUs, summing to 89 s.", "BoltzTraP2, band interpolation and Boltzmann transport (12 atoms, 3 bands, 608 irreducible k-points): 6 s on 4 vCPUs (AMD EPYC).", "Together these used 24 vCPU-minutes."]}}